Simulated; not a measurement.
{"formula": "CuPtPSe2", "space_group": "Cmc2_1", "property": "orbital make-up of the electronic states", "method": {"name": "r²SCAN, with Löwdin's projections of the states", "program": "our DFT code", "known_error": "In our tests on 61 crystals, our DFT code and VASP agreed within 0.05 eV on a centre and 1 point on a share nine times in ten, but another choice of orbitals often changes a share by 10 to 60% of itself, and typically moves a centre by 0.1 eV, or by 0.3 for an early metal's d and 0.7 for a metal's p."}, "notes": ["Our DFT code projects the states on free atoms' orbitals, made orthogonal by Löwdin's method, and our own script averages over energy, so counts and shares are approximate.", "A shell's centre is the mean energy of the middle 80% of its filled states, over all its element's atoms, and its marks are the means around their 10% and 90% points. Its count includes its share of the bonds, so a formally empty shell has one too.", "Energies are from the Fermi level, and states are counted down to −12 eV, or −17 for P 3p and Se 4p. A shell may have gaps between its marks, so its centre is a mean and needn't be a level. Weight in a distant band can pull a mark far out, and the centre too.", "Densities of states are of both spins, and are converged to about 5%, except beside narrow peaks and in dips. Those at the Fermi level are averaged over about 0.1 eV, so beside a steep edge they take in its tail.", "The rest of the states lies in shells that aren't named, such as most elements' outer s, or in no orbital, as between the atoms. Most metals' empty p shells aren't projected on, so their neighbours' counts and shares take in part of that weight.", "These states are calculated without spin–orbit coupling, which would split Pt 5d and Se 4p.", "The remaining notes are on the crystal's structure and ground state.", "r²SCAN puts Cu's and Ag's filled d levels too high, so such a compound's gap is typically 0.6 to 1.1 eV too narrow, and can close."], "values": {"filled_shells": {"Cu 3d": {"electrons_per_atom": 9.7, "centre_eV": -2.71, "lower_mark_eV": -4.2, "upper_mark_eV": -1.3}, "Pt 5d": {"electrons_per_atom": 8.6, "centre_eV": -4.94, "lower_mark_eV": -7.0, "upper_mark_eV": -3.1}, "P 3p": {"electrons_per_atom": 3.3, "centre_eV": -5.15, "lower_mark_eV": null, "upper_mark_eV": -1.8}, "Se 4p": {"electrons_per_atom": 4.5, "centre_eV": -4.26, "lower_mark_eV": -7.0, "upper_mark_eV": -1.1}}, "states_at_the_fermi_level_per_eV_per_atom": 0.078, "mean_states_per_eV_per_atom_in_ranges_from_the_fermi_level": {"−1.5 to 0 eV": 0.4, "−0.3 to 0 eV": 0.043, "0 to 0.3 eV": 0.24, "0 to 1.5 eV": 0.35}, "shares_at_the_fermi_level_percent": {"Se 4p": 36, "Pt 5d": 26, "P 3p": 11, "Cu 3d": 10, "the rest": 18}, "states_at_the_fermi_level_per_eV_per_atom_of_its_element": {"Cu 3d": 0.038, "Pt 5d": 0.1, "P 3p": 0.042, "Se 4p": 0.07}}, "structure": {"cell": {"a": 3.806, "b": 16.399, "c": 5.934}, "sites": [["Cu", "4a", 0, 0.0491, 0], ["Pt", "4a", 0, 0.3136, 0.0148], ["P", "4a", 0, 0.2656, 0.3984], ["Se", "4a", 0, 0.0872, 0.6196], ["Se", "4a", 0, 0.3789, 0.629]], "relaxed_in": "r²SCAN", "starting_structure": "a calculated one, made by putting other elements into a structure from the Materials Project or the Crystallography Open Database and relaxing it with the learned potential PET-OMat"}, "ground_state": {"method": "r²SCAN", "program": "our DFT code", "energy_above_hull_meV_per_atom": 20, "magnetic_order": "none"}, "notes_on_the_results": {"notes": ["Part of P 3p lies far down, among the s bands, which pull its lower mark down to −8.6 eV, so that isn't given as a value.", "Within 1.5 eV of the Fermi level the density of states, per eV and atom and averaged over about 0.1 eV, is highest (0.73) at −0.90 eV. Within 1.5 eV of the Fermi level it is lowest (0.040) at −0.15 eV."]}, "run_times": {"this_property": ["Our DFT code, r²SCAN single point with density of states (10 atoms, 600 k-points, 3,564-point k-mesh for the density of states): 96 s on 16 vCPUs (AMD EPYC)."]}}